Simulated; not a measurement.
{"pair": "Sc–Cr", "atomic_numbers": [21, 24], "series": ["Short-range repulsion between Sc and another atom", "Short-range repulsion between Cr and another atom"], "about": "The energy of two neutral atoms as they're pushed together, over that of the separate atoms in the same method. It sets how an ion scatters and slows in plasma etching, sputtering and implantation. Each value is that of the lowest electronic state found with the nuclei at rest. A real collision can be too fast to stay in that state, and can eject electrons, and in a solid the neighbours change the last few eV.", "method": "All-electron calculations in PySCF, spin-unrestricted, with scalar relativity (spin-free X2C), Gaussian nuclei, density fitting and no spin–orbit coupling. The basis is Dyall's uncontracted all-electron triple-zeta one, to which we added even-tempered diffuse functions, and d and f functions in its gaps. It has no counterpoise correction. Of the functionals, r²SCAN is the main one, and only ωB97M-V has a term for dispersion.", "search": "At each distance r²SCAN searched the spins and the numbers of filled σ, π, δ and φ orbitals, in the like double-zeta basis, with real orbitals and the symmetry C2v. It moved one electron at a time, tried the neighbouring distances' configurations and orbitals, and tried opposite spins on the two atoms. The other methods ranked up to twelve of its configurations within 2 eV of its lowest, in that basis. Its own lowest few and each of theirs were then run in the triple-zeta basis, where each method gives its lowest. They all start from r²SCAN's orbitals, so they can miss a state that it puts higher or lacks, as where Hartree–Fock would part the two spins further, or slide into another of the same symmetry. No solution's stability was tested, so one may be a saddle point, and too high. For each free atom, up to eight within 2 eV were run in every method. A d-block atom was also run from every high-spin filling of its s and d orbitals, and of their hybrids. Under about 100 eV, Hartree–Fock then made a like search of its own for the pair, and gives the lower of its two results. MP2 and CCSD(T) weren't run on that search's states.", "correlated_methods": "CCSD(T) is unrestricted MP2 in the triple-zeta basis, plus the difference between CCSD(T) and MP2 in the double-zeta one, without its highest empty orbitals. For the pair it's the lowest over the configurations that are lowest in r²SCAN, ωB97M-V or MP2. A run with an amplitude over 0.6 has broken down, and isn't counted, for the pair or for an atom. CCSD(T) also needs the same Hartree–Fock determinant in both bases. So under 100 eV it isn't given where a jump in the difference between their MP2 correlation energies suggests otherwise, as at about 0.2% of points. MP2 and CCSD(T) correlate the outer 25 of the 45 electrons, and are given only at distances where a gap still lies between those and the rest. In MP2 tests of four heavy pairs that freeze shallow shells, that raised the repulsion by up to 4% at 20 to 110 eV, and by up to 16% at a few eV.", "formulas": "ZBL, Kr–C and Molière aren't calculations of this pair. They're the general screened Coulomb formulas that simulators of sputtering and implantation use, with the last two on Firsov's screening length, as in SDTrimSP's manual (Mutzke et al., report IPP 2019-02).", "numerical_checks": "A sample of 89 pairs was searched again, about twice as widely. Atoms with open d shells are the hardest to search, and there is one such atom in 39 of those pairs, and two in 14. Of the sample's 1845 distances, the second search was over 0.05 eV lower at 5 (at worst by 0.08 eV, for Mg–La at 2.2 Å, or 4% of its energy of 2.11 eV), and the first at 4 (at worst by 0.12 eV, for Br–Zr at 2 Å, or 7.1% of its energy of -1.67 eV). At 24 test geometries of 12 pairs, a much finer grid, exact integrals on the same density, and dropping fewer nearly dependent functions each moved r²SCAN's repulsion by at most 0.004 eV, and at most 0.7%.", "lab_check": "This sort of pair hasn't been checked against measurements, which we have only for pairs of noble gases. Pairs of noble gases missed our check against 26 curves of 14 pairs, which were fitted to the scattering of fast beams between 1954 and 1974, and mostly come from one review (Leonas, Sov. Phys. Usp. 15, 266 (1973)). At the middles of those curves, from 0.4 to 78 eV, r²SCAN's closest approach is off by a mean 5.4% (the mark was 5%, the signed mean is +3.7% and the worst 13%), CCSD(T)'s by 5.4% and the ZBL formula's by 9.7%. In its changes between pairs, of a mean 0.61 Å, r²SCAN is off by 21% (the mark was a third), with the right sign in 219 of the 222 over 0.1 Å.", "doubts": ["Some of these results are doubtful; see the notes after them."], "free_atoms_in_r²SCAN": {"Sc": {"spin": 1, "highest_filled_level_eV": -3.69}, "Cr": {"spin": 6, "highest_filled_level_eV": -3.82}}, "energies_eV": [{"distance_Å": 0.2, "r²SCAN": 9545.6, "LDA": 9526.1, "PBE0": 9542.6, "ωB97M-V": 9547.0, "Hartree–Fock": 9557.3, "ZBL": 9342.7, "Kr–C": 9469.8, "Molière": 9167.2}, {"distance_Å": 0.25, "r²SCAN": 5955.1, "LDA": 5939.6, "PBE0": 5952.9, "ωB97M-V": 5956.2, "Hartree–Fock": 5963.8, "MP2": 5960.5, "CCSD(T)": 5961.1, "ZBL": 5798.7, "Kr–C": 5953.1, "Molière": 5866.4}, {"distance_Å": 0.3, "r²SCAN": 3860.8, "LDA": 3846.8, "PBE0": 3859.1, "ωB97M-V": 3861.7, "Hartree–Fock": 3870.3, "MP2": 3864.0, "CCSD(T)": 3865.5, "ZBL": 3806.7, "Kr–C": 3958.9, "Molière": 4006.6}, {"distance_Å": 0.35, "r²SCAN": 2584.8, "LDA": 2572.7, "PBE0": 2583.1, "ωB97M-V": 2585.5, "Hartree–Fock": 2591.4, "MP2": 2587.1, "CCSD(T)": 2588.3, "ZBL": 2605.0, "Kr–C": 2739.2, "Molière": 2864.8}, {"distance_Å": 0.4, "r²SCAN": 1797.0, "LDA": 1786.5, "PBE0": 1795.7, "ωB97M-V": 1797.9, "Hartree–Fock": 1802.9, "MP2": 1799.0, "CCSD(T)": 1800.1, "ZBL": 1841.4, "Kr–C": 1953.0, "Molière": 2117.3}, {"distance_Å": 0.45, "r²SCAN": 1297.5, "LDA": 1288.4, "PBE0": 1296.5, "ωB97M-V": 1298.5, "Hartree–Fock": 1303.2, "MP2": 1299.4, "CCSD(T)": 1300.5, "ZBL": 1336.2, "Kr–C": 1425.9, "Molière": 1603.3}, {"distance_Å": 0.5, "r²SCAN": 966.9, "LDA": 959.2, "PBE0": 966.3, "ωB97M-V": 968.0, "Hartree–Fock": 972.6, "MP2": 968.4, "CCSD(T)": 969.7, "ZBL": 990.8, "Kr–C": 1061.7, "Molière": 1236.3}, {"distance_Å": 0.6, "r²SCAN": 532.1, "LDA": 525.9, "PBE0": 532.0, "ωB97M-V": 533.1, "Hartree–Fock": 539.7, "MP2": 531.8, "CCSD(T)": 534.2, "ZBL": 573.2, "Kr–C": 617.2, "Molière": 764.0}, {"distance_Å": 0.7, "r²SCAN": 286.7, "LDA": 281.6, "PBE0": 286.8, "ωB97M-V": 287.7, "Hartree–Fock": 294.4, "MP2": 285.6, "CCSD(T)": 288.5, "ZBL": 349.3, "Kr–C": 377.2, "Molière": 489.0}, {"distance_Å": 0.8, "r²SCAN": 164.4, "LDA": 159.7, "PBE0": 164.8, "ωB97M-V": 165.5, "Hartree–Fock": 173.8, "MP2": 162.7, "CCSD(T)": 166.1, "ZBL": 221.2, "Kr–C": 239.5, "Molière": 320.5}, {"distance_Å": 0.9, "r²SCAN": 100.3, "LDA": 96.26, "PBE0": 100.6, "ωB97M-V": 101.1, "Hartree–Fock": 109.1, "MP2": 98.72, "CCSD(T)": 101.8, "ZBL": 144.3, "Kr–C": 156.7, "Molière": 213.6}, {"distance_Å": 1.0, "r²SCAN": 60.67, "LDA": 56.91, "PBE0": 61.11, "ωB97M-V": 61.53, "Hartree–Fock": 70.12, "MP2": 58.71, "CCSD(T)": 62.15, "ZBL": 96.43, "Kr–C": 104.9, "Molière": 144.3}, {"distance_Å": 1.1, "r²SCAN": 36.75, "LDA": 33.18, "PBE0": 37.32, "ωB97M-V": 37.68, "Hartree–Fock": 46.61, "MP2": 34.08, "CCSD(T)": 38.16, "ZBL": 65.74, "Kr–C": 71.54, "Molière": 98.43}, {"distance_Å": 1.2, "r²SCAN": 21.77, "LDA": 18.35, "PBE0": 22.45, "ωB97M-V": 22.75, "Hartree–Fock": 31.09, "MP2": 18.45, "CCSD(T)": 23.03, "ZBL": 45.61, "Kr–C": 49.49, "Molière": 67.72}, {"distance_Å": 1.3, "r²SCAN": 12.45, "LDA": 9.178, "PBE0": 13.23, "ωB97M-V": 13.48, "Hartree–Fock": 21.23, "MP2": 9.929, "CCSD(T)": 13.64, "ZBL": 32.15, "Kr–C": 34.62, "Molière": 46.92}, {"distance_Å": 1.4, "r²SCAN": 6.73, "LDA": 3.761, "PBE0": 7.304, "ωB97M-V": 7.643, "Hartree–Fock": 14.98, "MP2": 4.043, "CCSD(T)": 7.73, "ZBL": 22.98, "Kr–C": 24.45, "Molière": 32.7}, {"distance_Å": 1.5, "r²SCAN": 3.193, "LDA": 0.407, "PBE0": 3.883, "ωB97M-V": 4.206, "Hartree–Fock": 10.91, "MP2": 1.591, "CCSD(T)": 4.169, "ZBL": 16.65, "Kr–C": 17.39, "Molière": 22.91}, {"distance_Å": 1.6, "r²SCAN": 1.269, "LDA": -1.329, "PBE0": 2.029, "ωB97M-V": 2.344, "Hartree–Fock": 8.16, "MP2": 0.879, "CCSD(T)": 2.156, "ZBL": 12.21, "Kr–C": 12.45, "Molière": 16.12}, {"distance_Å": 1.8, "r²SCAN": -0.187, "LDA": -2.343, "PBE0": 0.581, "ωB97M-V": 0.878, "Hartree–Fock": 4.954, "MP2": -0.051, "CCSD(T)": 0.522, "ZBL": 6.782, "Kr–C": 6.468, "Molière": 8.075}, {"distance_Å": 2.0, "r²SCAN": -0.53, "LDA": -2.232, "PBE0": 0.132, "ωB97M-V": 0.431, "Hartree–Fock": 3.189, "MP2": 1.443, "CCSD(T)": 0.151, "ZBL": 3.915, "Kr–C": 3.412, "Molière": 4.095}], "closest_approach": {"about": "The turning point of a head-on collision with that energy in the centre-of-mass frame, by interpolating each method's energies.", "values": [{"energy_eV": 1, "distance_Å": {"r²SCAN": 1.622, "LDA": 1.477, "PBE0": 1.714, "ωB97M-V": 1.77, "CCSD(T)": 1.707, "ZBL": 2.55, "Kr–C": 2.393, "Molière": 2.424}, "formulas'_errors_in_%_of_r²SCAN's_distance": {"ZBL": 57.2, "Kr–C": 47.6, "Molière": 49.5}, "of_the_methods_but_Hartree–Fock": {"spread_in_%_of_r²SCAN's_distance": 18.0, "against_ZBL": "all stop the atoms closer together"}}, {"energy_eV": 3, "distance_Å": {"r²SCAN": 1.508, "LDA": 1.419, "PBE0": 1.54, "ωB97M-V": 1.557, "MP2": 1.431, "CCSD(T)": 1.551, "ZBL": 2.102, "Kr–C": 2.041, "Molière": 2.093}, "formulas'_errors_in_%_of_r²SCAN's_distance": {"ZBL": 39.4, "Kr–C": 35.4, "Molière": 38.8}, "of_the_methods_but_Hartree–Fock": {"spread_in_%_of_r²SCAN's_distance": 9.2, "against_ZBL": "all stop the atoms closer together"}}, {"energy_eV": 10, "distance_Å": {"r²SCAN": 1.337, "LDA": 1.289, "PBE0": 1.348, "ωB97M-V": 1.353, "Hartree–Fock": 1.529, "MP2": 1.299, "CCSD(T)": 1.356, "ZBL": 1.666, "Kr–C": 1.666, "Molière": 1.738}, "formulas'_errors_in_%_of_r²SCAN's_distance": {"ZBL": 24.6, "Kr–C": 24.6, "Molière": 30.0}, "of_the_methods_but_Hartree–Fock": {"spread_in_%_of_r²SCAN's_distance": 5.0, "against_ZBL": "all stop the atoms closer together"}}, {"energy_eV": 30, "distance_Å": {"r²SCAN": 1.139, "LDA": 1.118, "PBE0": 1.143, "ωB97M-V": 1.146, "Hartree–Fock": 1.209, "MP2": 1.122, "CCSD(T)": 1.148, "ZBL": 1.32, "Kr–C": 1.341, "Molière": 1.424}, "formulas'_errors_in_%_of_r²SCAN's_distance": {"ZBL": 15.9, "Kr–C": 17.7, "Molière": 25.0}, "of_the_methods_but_Hartree–Fock": {"spread_in_%_of_r²SCAN's_distance": 2.7, "against_ZBL": "all stop the atoms closer together"}}, {"energy_eV": 100, "distance_Å": {"r²SCAN": 0.901, "LDA": 0.893, "PBE0": 0.901, "ωB97M-V": 0.902, "Hartree–Fock": 0.919, "MP2": 0.897, "CCSD(T)": 0.904, "ZBL": 0.991, "Kr–C": 1.012, "Molière": 1.096}, "formulas'_errors_in_%_of_r²SCAN's_distance": {"ZBL": 10.0, "Kr–C": 12.4, "Molière": 21.7}, "of_the_methods_but_Hartree–Fock": {"spread_in_%_of_r²SCAN's_distance": 1.2, "against_ZBL": "all stop the atoms closer together"}}, {"energy_eV": 300, "distance_Å": {"r²SCAN": 0.692, "LDA": 0.689, "PBE0": 0.692, "ωB97M-V": 0.693, "Hartree–Fock": 0.697, "MP2": 0.692, "CCSD(T)": 0.693, "ZBL": 0.732, "Kr–C": 0.75, "Molière": 0.816}, "formulas'_errors_in_%_of_r²SCAN's_distance": {"ZBL": 5.8, "Kr–C": 8.3, "Molière": 17.9}, "of_the_methods_but_Hartree–Fock": {"spread_in_%_of_r²SCAN's_distance": 0.6, "against_ZBL": "all stop the atoms closer together"}}, {"energy_eV": 1000, "distance_Å": {"r²SCAN": 0.4943, "LDA": 0.493, "PBE0": 0.4942, "ωB97M-V": 0.4945, "Hartree–Fock": 0.4953, "MP2": 0.4946, "CCSD(T)": 0.4948, "ZBL": 0.4984, "Kr–C": 0.511, "Molière": 0.543}, "formulas'_errors_in_%_of_r²SCAN's_distance": {"ZBL": 0.8, "Kr–C": 3.3, "Molière": 9.8}, "of_the_methods_but_Hartree–Fock": {"spread_in_%_of_r²SCAN's_distance": 0.4, "against_ZBL": "all stop the atoms closer together"}}, {"energy_eV": 3000, "distance_Å": {"r²SCAN": 0.3309, "LDA": 0.3304, "PBE0": 0.3308, "ωB97M-V": 0.3309, "Hartree–Fock": 0.3312, "MP2": 0.331, "CCSD(T)": 0.3311, "ZBL": 0.3308, "Kr–C": 0.3372, "Molière": 0.3428}, "formulas'_errors_in_%_of_r²SCAN's_distance": {"ZBL": 0.0, "Kr–C": 1.9, "Molière": 3.6}, "of_the_methods_but_Hartree–Fock": {"spread_in_%_of_r²SCAN's_distance": 0.2, "against_ZBL": "they disagree on the sign"}}]}, "momentum_transfer_cross_section": {"about": "The classical scattering integral of 1 − cos θ over the impact area, at that energy in the centre-of-mass frame, by our own quadrature. A calculated curve counts only where it's positive, so the pair's attraction is left out. The nuclear stopping is the energy that the moving atom loses to one at rest, integrated over the impact area, and so is that area times half its loss in a head-on collision. It's for the elements' mean masses, and leaves out electronic stopping.", "values": [{"energy_eV": 100, "area_Å²": {"r²SCAN": 2.98, "LDA": 2.93, "PBE0": 2.98, "ωB97M-V": 2.99, "CCSD(T)": 3.0, "ZBL": 3.69, "Kr–C": 3.85, "Molière": 4.46}, "formulas'_errors_in_%_of_r²SCAN's_area": {"ZBL": 23.7, "Kr–C": 29.1, "Molière": 49.5}, "nuclear_stopping": {"Sc on Cr": {"energy_in_the_laboratory_eV": 186, "eV_Å²": {"r²SCAN": 277.0, "ZBL": 342.0}}, "Cr on Sc": {"energy_in_the_laboratory_eV": 216, "eV_Å²": {"r²SCAN": 320.0, "ZBL": 396.0}}}}, {"energy_eV": 300, "area_Å²": {"r²SCAN": 1.81, "LDA": 1.79, "PBE0": 1.81, "ωB97M-V": 1.81, "CCSD(T)": 1.81, "ZBL": 2.09, "Kr–C": 2.19, "Molière": 2.59}, "formulas'_errors_in_%_of_r²SCAN's_area": {"ZBL": 15.4, "Kr–C": 21.0, "Molière": 43.4}, "nuclear_stopping": {"Sc on Cr": {"energy_in_the_laboratory_eV": 559, "eV_Å²": {"r²SCAN": 503.0, "ZBL": 581.0}}, "Cr on Sc": {"energy_in_the_laboratory_eV": 647, "eV_Å²": {"r²SCAN": 582.0, "ZBL": 672.0}}}}, {"energy_eV": 1000, "area_Å²": {"r²SCAN": 0.973, "LDA": 0.969, "PBE0": 0.973, "ωB97M-V": 0.974, "CCSD(T)": 0.975, "ZBL": 1.01, "Kr–C": 1.06, "Molière": 1.24}, "formulas'_errors_in_%_of_r²SCAN's_area": {"ZBL": 4.1, "Kr–C": 9.3, "Molière": 27.2}, "nuclear_stopping": {"Sc on Cr": {"energy_in_the_laboratory_eV": 1865, "eV_Å²": {"r²SCAN": 903.0, "ZBL": 940.0}}, "Cr on Sc": {"energy_in_the_laboratory_eV": 2157, "eV_Å²": {"r²SCAN": 1040.0, "ZBL": 1090.0}}}}, {"energy_eV": 3000, "area_Å²": {"r²SCAN": 0.467, "LDA": 0.465, "PBE0": 0.467, "ωB97M-V": 0.467, "CCSD(T)": 0.467, "ZBL": 0.472, "Kr–C": 0.493, "Molière": 0.535}, "formulas'_errors_in_%_of_r²SCAN's_area": {"ZBL": 1.0, "Kr–C": 5.6, "Molière": 14.6}, "nuclear_stopping": {"Sc on Cr": {"energy_in_the_laboratory_eV": 5594, "eV_Å²": {"r²SCAN": 1300.0, "ZBL": 1310.0}}, "Cr on Sc": {"energy_in_the_laboratory_eV": 6470, "eV_Å²": {"r²SCAN": 1500.0, "ZBL": 1520.0}}}}]}, "electronic_states": {"about": "In r²SCAN. The screening is the energy as a share of the bare nuclei's repulsion. The spin is the excess of electrons with one spin over those with the other, or 2S. Where S² is well over S(S + 1), the determinant mixes several spin states, and its spin needn't be the true ground state's. Other methods' spins are given where their lowest configuration's differs. A dipole is positive if the second atom's end is. The next configuration's energy is over the lowest's, and is given only where one that was run lies within 1 eV. It has to differ in its numbers of σ, π, δ or φ electrons, or of doubly filled orbitals.", "values": [{"distance_Å": 0.2, "screening": 0.263, "electrons": "21 σ, 20 π, 4 δ", "spin": 1, "S²": 0.76, "highest_filled_level_eV": -4.23, "dipole_D": 1.15, "starts_tried": 7}, {"distance_Å": 0.25, "screening": 0.205, "electrons": "21 σ, 20 π, 4 δ", "spin": 1, "S²": 0.76, "highest_filled_level_eV": -4.04, "dipole_D": 1.16, "starts_tried": 8}, {"distance_Å": 0.3, "screening": 0.16, "electrons": "20 σ, 21 π, 4 δ", "spin": 1, "S²": 0.77, "highest_filled_level_eV": -2.94, "dipole_D": -1.96, "next_configuration_eV": 0.77, "starts_tried": 9}, {"distance_Å": 0.35, "screening": 0.125, "electrons": "20 σ, 21 π, 4 δ", "spin": 1, "S²": 0.77, "highest_filled_level_eV": -2.97, "dipole_D": -2.02, "next_configuration_eV": 0.86, "starts_tried": 9}, {"distance_Å": 0.4, "screening": 0.099, "electrons": "20 σ, 21 π, 4 δ", "spin": 1, "S²": 0.77, "highest_filled_level_eV": -2.77, "dipole_D": -2.08, "next_configuration_eV": 0.54, "starts_tried": 10}, {"distance_Å": 0.45, "screening": 0.0805, "electrons": "20 σ, 21 π, 4 δ", "spin": 1, "S²": 0.77, "highest_filled_level_eV": -2.58, "dipole_D": -2.13, "next_configuration_eV": 0.21, "starts_tried": 8}, {"distance_Å": 0.5, "screening": 0.0666, "electrons": "21 σ, 20 π, 4 δ", "spin": 1, "S²": 0.76, "highest_filled_level_eV": -2.57, "dipole_D": 1.93, "next_configuration_eV": 0.1, "starts_tried": 7}, {"distance_Å": 0.6, "screening": 0.044, "electrons": "21 σ, 20 π, 4 δ", "spin": 1, "S²": 0.75, "highest_filled_level_eV": -2.86, "dipole_D": -2.96, "starts_tried": 6}, {"distance_Å": 0.7, "screening": 0.0277, "electrons": "21 σ, 20 π, 4 δ", "spin": 1, "S²": 0.75, "highest_filled_level_eV": -3.03, "dipole_D": -3.1, "starts_tried": 7}, {"distance_Å": 0.8, "screening": 0.0181, "electrons": "21 σ, 20 π, 4 δ", "spin": 1, "S²": 0.75, "highest_filled_level_eV": -3.38, "dipole_D": -0.7, "starts_tried": 6}, {"distance_Å": 0.9, "screening": 0.0124, "electrons": "22 σ, 20 π, 3 δ", "spin": 1, "S²": 0.75, "highest_filled_level_eV": -5.45, "dipole_D": 0.79, "next_configuration_eV": 0.32, "starts_tried": 8}, {"distance_Å": 1.0, "screening": 0.00836, "electrons": "22 σ, 20 π, 3 δ", "spin": 1, "S²": 0.75, "highest_filled_level_eV": -4.35, "dipole_D": 0.84, "starts_tried": 13}, {"distance_Å": 1.1, "screening": 0.00557, "electrons": "22 σ, 20 π, 3 δ", "spin": 1, "S²": 0.75, "highest_filled_level_eV": -3.26, "dipole_D": 0.47, "spin_in_other_methods": {"Hartree–Fock": 3}, "starts_tried": 15}, {"distance_Å": 1.2, "screening": 0.0036, "electrons": "22 σ, 20 π, 3 δ", "spin": 1, "S²": 0.75, "highest_filled_level_eV": -2.56, "dipole_D": 0.01, "spin_in_other_methods": {"Hartree–Fock": 3}, "starts_tried": 15}, {"distance_Å": 1.3, "screening": 0.00223, "electrons": "22 σ, 20 π, 3 δ", "spin": 1, "S²": 0.75, "highest_filled_level_eV": -2.13, "dipole_D": -0.47, "spin_in_other_methods": {"Hartree–Fock": 3}, "next_configuration_eV": 0.38, "starts_tried": 16}, {"distance_Å": 1.4, "screening": 0.0013, "electrons": "23 σ, 20 π, 2 δ", "spin": 3, "S²": 3.77, "highest_filled_level_eV": -2.97, "dipole_D": -2.92, "spin_in_other_methods": {"MP2": 1}, "next_configuration_eV": 0.17, "starts_tried": 18}, {"distance_Å": 1.5, "screening": 0.00066, "electrons": "23 σ, 20 π, 2 δ", "spin": 3, "S²": 3.79, "highest_filled_level_eV": -3.18, "dipole_D": -2.77, "spin_in_other_methods": {"MP2": 1}, "next_configuration_eV": 0.65, "starts_tried": 20}, {"distance_Å": 1.6, "screening": 0.00028, "electrons": "23 σ, 20 π, 2 δ", "spin": 3, "S²": 3.82, "highest_filled_level_eV": -3.46, "dipole_D": -2.68, "spin_in_other_methods": {"MP2": 1}, "starts_tried": 15}, {"distance_Å": 1.8, "screening": -4.64e-05, "electrons": "23 σ, 20 π, 2 δ", "spin": 3, "S²": 4.08, "highest_filled_level_eV": -3.69, "dipole_D": -2.29, "spin_in_other_methods": {"MP2": 1}, "next_configuration_eV": 0.75, "starts_tried": 16}, {"distance_Å": 2.0, "screening": -0.000146, "electrons": "23 σ, 20 π, 2 δ", "spin": 3, "S²": 4.6, "highest_filled_level_eV": -3.29, "dipole_D": -1.77, "spin_in_other_methods": {"Hartree–Fock": 5}, "next_configuration_eV": 0.49, "starts_tried": 19}]}, "convergence_with_the_basis": [{"distance_Å": 0.35, "r²SCAN_eV": {"double_zeta": 2619.5, "triple_zeta": 2584.8, "quadruple_zeta": 2583.7}, "triple_over_quadruple_in_%": 0.0}, {"distance_Å": 0.7, "r²SCAN_eV": {"double_zeta": 294.9, "triple_zeta": 286.7, "quadruple_zeta": 286.3}, "triple_over_quadruple_in_%": 0.2}, {"distance_Å": 1.1, "r²SCAN_eV": {"double_zeta": 38.26, "triple_zeta": 36.75, "quadruple_zeta": 36.65}, "triple_over_quadruple_in_%": 0.3}, {"distance_Å": 1.5, "r²SCAN_eV": {"double_zeta": 3.338, "triple_zeta": 3.193, "quadruple_zeta": 3.18}, "triple_over_quadruple_in_%": 0.4}], "against_VASP": {"about": "How close VASP's PAW files can come. These are other runs than those above: r²SCAN without spin and with Fermi smearing of 0.3 eV, for the pair and its atoms, so that both codes treat spin and occupations alike. The values are free energies. VASP had its PBE-made files, a cubic box of 11 Å and the stated cutoff. Its error is against PySCF with all electrons, and includes those of its frozen cores, its overlapping spheres, its cutoff and its box, and that of PySCF's basis. The box's reached 3.5% in tests with Cs, at 3 eV. VASP's error is given as a percentage only where the all-electron repulsion is over 3 eV. A null is a run that didn't converge or finish, as VASP's may not where its spheres overlap far.", "values": [{"distance_Å": 0.8, "all_electrons_eV": 159.9, "VASP_eV": {"Sc and Cr at 400 eV": 24.37, "Sc_sv and Cr_pv at 400 eV": 289.5, "Sc_sv_GW and Cr_sv_GW at 900 eV": 216.2}, "error_in_%": {"Sc and Cr at 400 eV": -84.8, "Sc_sv and Cr_pv at 400 eV": 81.0, "Sc_sv_GW and Cr_sv_GW at 900 eV": 35.2}}, {"distance_Å": 0.9, "all_electrons_eV": 95.52, "VASP_eV": {"Sc and Cr at 400 eV": 13.33, "Sc_sv and Cr_pv at 400 eV": 172.1, "Sc_sv_GW and Cr_sv_GW at 900 eV": 121.8}, "error_in_%": {"Sc and Cr at 400 eV": -86.0, "Sc_sv and Cr_pv at 400 eV": 80.2, "Sc_sv_GW and Cr_sv_GW at 900 eV": 27.5}}, {"distance_Å": 1.0, "all_electrons_eV": 56.08, "VASP_eV": {"Sc and Cr at 400 eV": 6.343, "Sc_sv and Cr_pv at 400 eV": 97.02, "Sc_sv_GW and Cr_sv_GW at 900 eV": 67.18}, "error_in_%": {"Sc and Cr at 400 eV": -88.7, "Sc_sv and Cr_pv at 400 eV": 73.0, "Sc_sv_GW and Cr_sv_GW at 900 eV": 19.8}}, {"distance_Å": 1.1, "all_electrons_eV": 32.17, "VASP_eV": {"Sc and Cr at 400 eV": 1.948, "Sc_sv and Cr_pv at 400 eV": 52.8, "Sc_sv_GW and Cr_sv_GW at 900 eV": 36.24}, "error_in_%": {"Sc and Cr at 400 eV": -93.9, "Sc_sv and Cr_pv at 400 eV": 64.1, "Sc_sv_GW and Cr_sv_GW at 900 eV": 12.7}}, {"distance_Å": 1.2, "all_electrons_eV": 17.16, "VASP_eV": {"Sc and Cr at 400 eV": -1.071, "Sc_sv and Cr_pv at 400 eV": 27.63, "Sc_sv_GW and Cr_sv_GW at 900 eV": 18.58}, "error_in_%": {"Sc and Cr at 400 eV": -106.2, "Sc_sv and Cr_pv at 400 eV": 61.0, "Sc_sv_GW and Cr_sv_GW at 900 eV": 8.2}}, {"distance_Å": 1.3, "all_electrons_eV": 7.761, "VASP_eV": {"Sc and Cr at 400 eV": -2.969, "Sc_sv and Cr_pv at 400 eV": 13.38, "Sc_sv_GW and Cr_sv_GW at 900 eV": 8.159}, "error_in_%": {"Sc and Cr at 400 eV": -138.3, "Sc_sv and Cr_pv at 400 eV": 72.4, "Sc_sv_GW and Cr_sv_GW at 900 eV": 5.1}}, {"distance_Å": 1.4, "all_electrons_eV": 2.08, "VASP_eV": {"Sc and Cr at 400 eV": -4.021, "Sc_sv and Cr_pv at 400 eV": 5.414, "Sc_sv_GW and Cr_sv_GW at 900 eV": 2.137}}, {"distance_Å": 1.5, "all_electrons_eV": -1.136, "VASP_eV": {"Sc and Cr at 400 eV": -4.513, "Sc_sv and Cr_pv at 400 eV": 0.968, "Sc_sv_GW and Cr_sv_GW at 900 eV": -1.15}}, {"distance_Å": 1.6, "all_electrons_eV": -2.795, "VASP_eV": {"Sc and Cr at 400 eV": -4.668, "Sc_sv and Cr_pv at 400 eV": -1.464, "Sc_sv_GW and Cr_sv_GW at 900 eV": -2.802}}, {"distance_Å": 1.8, "all_electrons_eV": -3.798, "VASP_eV": {"Sc and Cr at 400 eV": -4.493, "Sc_sv and Cr_pv at 400 eV": -3.298, "Sc_sv_GW and Cr_sv_GW at 900 eV": -3.778}}, {"distance_Å": 2.0, "all_electrons_eV": -3.728, "VASP_eV": {"Sc and Cr at 400 eV": -4.081, "Sc_sv and Cr_pv at 400 eV": -3.526, "Sc_sv_GW and Cr_sv_GW at 900 eV": -3.697}}]}, "notes_on_the_results": {"doubts": ["At 1.5, 1.6 Å a coupled-cluster amplitude is over 0.25, so one determinant describes the pair poorly, and MP2 and CCSD(T) are less sure there.", "At 1.1, 1.2, 1.3, 1.4, 1.5 Å MP2 is over 1.5 eV and over 10% from CCSD(T), so its second order isn't enough there."]}, "run_times": ["a free atom's levels in PySCF, in r²SCAN and then Hartree–Fock, to choose its frozen core, 2 runs (1 atoms): 7 to 15 s each on 16 vCPUs (AMD EPYC).", "all-electron runs of a free atom in PySCF: a search of its configurations in r²SCAN, and then LDA, PBE0, ωB97M-V, Hartree–Fock, MP2 and CCSD(T), 2 runs (1 atoms): 36 to 42 s each on 16 vCPUs (AMD EPYC).", "all-electron runs of the pair at each distance in PySCF: a search of its configurations in r²SCAN, and then LDA, PBE0, ωB97M-V, Hartree–Fock, MP2 and CCSD(T) (2 atoms): 2,759 s on 32 vCPUs (AMD EPYC).", "a search of the pair's configurations, in all-electron Hartree–Fock in PySCF (2 atoms): 869 s on 16 vCPUs (AMD EPYC).", "all-electron runs of a free atom in PySCF, from each high-spin filling of its s and d orbitals: r²SCAN, LDA, PBE0, ωB97M-V, Hartree–Fock, MP2 and CCSD(T), 2 runs (1 atoms): 57 to 90 s each on 16 vCPUs (AMD EPYC).", "all-electron r²SCAN single points without spin in PySCF, of the pair and its atoms (2 atoms): 159 s on 16 vCPUs (AMD EPYC)."]}